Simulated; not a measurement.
{"formula": "SnNb2O6", "space_group": "C2/c", "property": "barrier to an ion's migration", "of": {"ion": "Sn", "charge": 2, "mechanism": "vacancy", "path": "the easiest"}, "method": {"name": "HSE06 in a supercell, on paths from nudged elastic bands in the learned potential PET-OMat", "program": "The DFT code, with UPET 0.3.1 and ASE 3.30 for the paths", "known_error": "In our tests on 21 barriers of charged defects in insulators, nearly all of them vacancies, HSE06 missed the measured one by 0.16 eV on average and was too low in 17, where r²SCAN missed by 0.13 eV."}, "notes": ["The barrier is the least energy, above the lowest form of one isolated vacancy, at which the hops that were found join into an endless path. The energy to make the vacancy, its binding to other defects, and zero-point motion are left out.", "The potential's own values come from structures that the learned potential PET-OMat relaxed and DFT didn't. The potential was trained on PBE, and has no notion of charge.", "HSE06 samples the supercell's whole zone with one special k-point.", "The limiting hop is that of DFT's path, and needn't be the one that sets the potential's own barrier.", "Within one search, any second potential only recalculates the energies, with no atom moved, and its figures aren't given here.", "The search follows a limited number of forms and hops, and can miss a lower path.", "Fixed settings of the search for hops, unless a run says otherwise: BFGS relaxes the defect's forms to 0.015 eV/Å or for 150 steps, whichever comes first. A band starts with 5 to 9 images between its ends, and has springs of 1 eV/Å² and the improved tangent. FIRE moves it to 0.3 eV/Å or for 25 steps, and then, with its top image climbing and looser limits for the others, to 0.04 eV/Å or for 80 steps. A band that passes a resting place is split there. A top image that hasn't settled is then moved on its own, by BFGS. A hop is given up if its ends relax to other places, if over 0.12 eV/Å is left on its top image, or if an atom jumps over 2.2 Å between images. In a larger cell BFGS relaxes each form and saddle to 0.01 eV/Å or for 110 steps, with a saddle kept from moving along its band. Any band still running 120 minutes into the search is stopped, and so is any relaxation at 180 minutes.", "Fixed settings of DFT's correction of a hop: it takes up to 10 quasi-Newton steps, which start from the potential's force constants and move no atom over 0.2 Å. They end once the next is predicted to change the energy by under 0.02 eV, or 0.06 after the last that is allowed, and that change is added. A saddle whose first forces reach 0.15 eV/Å (rms) is also tested by a step off it, if any step is left. HSE06 takes its own such steps after the semilocal functional's, from that one's geometry and force constants wherever it has settled the cell.", "The values leave out spin–orbit coupling.", "The remaining notes are on the crystal's structure and ground state.", "The gap in r²SCAN is typically 20 to 30% too narrow, by our tests."], "caution": "Some of these results are doubtful; see the notes after them.", "values": {"barrier_eV": 1.26, "path_crosses_the_crystal": "along c", "hops_calculated_in_DFT": [{"between": "two Sn sites", "length_Å": 3.86, "direction": "along ⟨011⟩", "saddle_above_the_lowest_form_eV": 1.26}, {"between": "two Sn sites", "length_Å": 3.57, "direction": "along ⟨011⟩", "saddle_above_the_lowest_form_eV": 2.21}], "neighbours_of_the_moving_ion": {"at_the_limiting_saddle": "2 O at 2.17 Å, 4 more O at 2.74 to 3.14 Å and 3 Nb at 3.18 to 3.63 Å", "nearest_other_atom_there": "O at 3.21 Å", "nearest_O_there_had_they_not_moved": "2.26 Å", "nearest_O_when_it_is_on_its_lattice_site": "4 at 2.16 to 2.37 Å"}, "by_the_learned_potential_alone": {"barrier_without_size_correction_eV": 1.03, "energies_along_the_limiting_hop_without_size_correction_eV": [0.01, 0.26, 0.65, 1.06, 1.24, 1.01, 0.6, 0.22, 0.0], "limiting_hop_bows_by_Å": 0.1}}, "structure": {"cell": {"a": 17.168, "b": 4.892, "c": 5.586, "beta": 91.39}, "sites": [["Sn", "4e", 0, 0.2273, 0.25], ["Nb", "8f", 0.1699, 0.2407, 0.6749], ["O", "8f", 0.0729, 0.0804, 0.5929], ["O", "8f", 0.1435, 0.4602, 0.9269], ["O", "8f", 0.2191, 0.0609, 0.3508]], "relaxed_in": "r²SCAN", "starting_structure": "a measured one from the Crystallography Open Database"}, "ground_state": {"method": "r²SCAN", "program": "dft", "energy_above_hull_meV_per_atom": 0, "magnetic_order": "none"}, "notes_on_the_results": {"notes": ["The supercell has 108 atoms and repeats every 11.2 Å, with the crystal's lattice held. The vacancy is made by removing Sn²⁺, against a uniform background charge, so no polaron goes with it. The lattice is r²SCAN's, and HSE06's own could give another barrier. PET-MAD was tried first, but didn't reach the saddle of a hop that might decide the barrier. The potential has no notion of charge, so its own energies may be those of another charge.", "The barrier isn't corrected for the strain between the defect and its periodic copies, which is often worth 0.1 eV. The potential's correction, from a cell of 324 atoms (15.7 Å), wasn't applied, since the potential is too far from HSE06 here. By a sum over point charges, the charge's interaction with its copies makes the barrier too high by about 0.5 eV divided by the static permittivity, which wasn't calculated.", "For comparison, r²SCAN by the DFT code puts the limiting saddle 1.39 eV above the same form of the vacancy, in the same supercell, where HSE06 has 1.26.", "On the vacancy as r²SCAN had relaxed it, HSE06 found forces of 0.33 eV/Å (rms), and took 2 steps, which moved atoms by up to 0.05 Å. On the saddle as r²SCAN had relaxed it, HSE06 found forces of 0.33 eV/Å (rms), and took 1 step, which moved atoms by up to 0.10 Å."]}, "run_times": {"this_property": ["HSE06 single point, 12 runs: from 34 s (18 atoms, 25 k-points) to 9.8 min (107 atoms, 1 k-point, charged cell) on 16 vCPUs, summing to 65 min.", "r²SCAN single point, 19 runs: from 5 s (18 atoms, 25 k-points) to 2.0 min (107 atoms, 1 k-point, charged cell) on 4 vCPUs (AMD EPYC), summing to 30 min.", "The learned potential PET-MAD, relaxations and nudged elastic bands for a vacancy's hops (107 atoms, at least 18 paths, minima and saddles relaxed again with 323 atoms): 71 min on 16 vCPUs (AMD EPYC).", "The learned potential PET-OMat, relaxations and nudged elastic bands for a vacancy's hops (107 atoms, at least 2 paths, minima and saddles relaxed again with 323 atoms): 7.3 min on 16 vCPUs (AMD EPYC).", "The learned potential PET-OMat, finite-difference Hessian to precondition DFT's steps, 3 runs (107 atoms): 59 to 78 s each on 4 vCPUs, summing to 3.3 min.", "Together these used 40 vCPU-hours."]}}